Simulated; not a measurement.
{"material": "amorphous Si₄₃Y₃₀Al₂₇ oxynitride with 40% N", "family": "silicate, aluminate and oxynitride glasses", "design": {"Al": 27, "Mg": 0, "Sr": 0, "La": 0, "Y": 30, "Sc": 0, "Ta": 0, "Ti": 0, "nitrogen": 40}, "nominal_atomic_percent": {"Si": 17.7, "Y": 12.35, "Al": 11.12, "O": 35.3, "N": 23.53}, "method": "A learned potential (a NEP fitted to r²SCAN) cooled 16 melts of about 402 atoms from 3810 K at 7 K/ps in LAMMPS. Anions were kept from pairing in the melts, and any percentage of N in the name is of the anions. The densities and neighbours are the potential's, at 300 K, over the 16 that stayed amorphous. The mean coordination counts the anions around a cation, which lie within 2.4 Å of Al, 2.1 Å of Si and 3 Å of Y, or 0.1 Å more for nitrogen. The neighbours are counted in the same way. The rest are means over small cells, which the potential quenched faster. r²SCAN in the DFT code relaxed the atoms without spin, in a cell whose volume the potential had set, and HSE06 was run on the result. A gap lies between a cell's highest filled and lowest empty levels at Γ, so tail and defect states count. The formation energy is from the elements' crystals and O₂ and N₂ molecules, with no correction. The quench is many orders of magnitude faster than any real melt's, and the glass has no hydrogen or pores, so a deposited film may be denser or lighter. This composition may crystallise, unmix or lose nitrogen when it is really melted.", "check_against_measurements": {"summary": "This method's density was compared with 56 measurements on bulk silicate, aluminate and oxynitride glasses, of which 23 were new after the potential's last refit. It was 4% low on average and 11% low at worst, in the only glass with Ta, and a change between two glasses was off by 3.7% (root mean square). Only one glass had Ti, and every one with nitrogen also had Mg, Sr, Sc, Y or La. The number density is the same quantity over the known mean mass, so it has the same errors. No deposited film was compared, and nor was any gap, formation energy or coordination number.", "properties": {"density": {"bar": "met", "least_change_taken_as_resolved": "8%"}, "number density": {"bar": "met", "least_change_taken_as_resolved": "8%"}}}, "density_g_per_cm3": {"mean": 3.694, "standard_error": 0.01}, "atoms_per_nm3": {"mean": 79.761, "standard_error": 0.219}, "mean_coordination": {"mean": 4.821, "standard_error": 0.01}, "formation_energy_ev_per_atom": {"mean": -2.452, "standard_error": 0.007}, "r2scan_gap_ev": {"mean": 3.262, "standard_error": 0.08}, "hse06_gap_ev": {"mean": 4.143, "standard_error": 0.075}, "each_glass_density_g_per_cm3": [3.751, 3.682, 3.697, 3.701, 3.715, 3.707, 3.648, 3.669, 3.626, 3.675, 3.752, 3.618, 3.69, 3.714, 3.728, 3.736], "neighbours": {"Al": {"O": {"number": 2.459, "distance_angstrom": 1.817}, "N": {"number": 1.716, "distance_angstrom": 1.893}}, "Si": {"O": {"number": 1.708, "distance_angstrom": 1.663}, "N": {"number": 2.294, "distance_angstrom": 1.729}}, "Y": {"O": {"number": 4.377, "distance_angstrom": 2.384}, "N": {"number": 2.198, "distance_angstrom": 2.506}}}, "small_cells": {"asked": 6, "relaxed": 6, "with_hse06": 6, "whose_relaxation_ended_early": 0, "with_crystalline_order": 0}, "run_times": ["a learned potential's quench at 7 K/ps in LAMMPS, 4 melts to a run, 4 runs (401 to 403 atoms): 2,922 to 6,467 s each on 4 vCPUs (AMD EPYC, Intel Xeon).", "a learned potential's quench of 6 small cells in LAMMPS (80 atoms): 420 s on 4 vCPUs (AMD EPYC).", "r²SCAN relaxation, 6 runs (80 to 83 atoms): 14 to 59 s each on 16 vCPUs (AMD EPYC).", "r²SCAN single point, 6 runs (80 to 83 atoms): 6 to 9 s each on 16 vCPUs (AMD EPYC, Intel Xeon).", "HSE06 single point, 6 runs (80 to 83 atoms): 12 to 41 s each on 16 vCPUs (AMD EPYC, Intel Xeon)."]}